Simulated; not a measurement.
{"formula": "C7H8BrNO", "space_group": "P-1", "property": "effective masses", "method": {"name": "r²SCAN+rVV10 without spin–orbit coupling or phonons, as the bare bands' conductivity masses, averaged over each edge's carriers at 300 K", "program": "The DFT code and BoltzTraP2 26.3.1"}, "notes": ["A carrier's mass is the harmonic mean over directions.", "The distance to the next band is the least at one k-point, among the states within 0.1 eV of the edge.", "A density-of-states mass gives the effective density of states at 300 K, and can lie under the conductivity mass where a band isn't parabolic.", "Values are capped at 50 mₑ. A heavier mass is only rough, and the interpolation's noise can make it far too light.", "Coordinates of k are in the reciprocal axes of the conventional cell.", "The remaining notes are on the crystal's structure and ground state.", "In a crystal of molecules, the gap in r²SCAN+rVV10 was typically 35 to 45% narrower than by G₀W₀ in our tests."], "values": {"electron_mass_mₑ": 3.4, "electron_masses_by_direction_mₑ": {"at 7° from b": 2.5, "at 18° from the normal to the bc plane": 4.0, "at 21° from [101]": 4.2}, "electron_density_of_states_mass_mₑ": 2.9, "effective_density_of_conduction_states_at_300_K_per_cm3": 1.3e+20, "conduction_bottom_at": "Γ", "distance_to_the_next_conduction_band_eV": 0.05, "hole_mass_mₑ": 19, "hole_masses_by_direction_mₑ": {"at 10° from b": 8.3, "at 8° from [101]": "over 50", "at 26° from [11−1]": "over 50"}, "hole_density_of_states_mass_mₑ": 11, "effective_density_of_valence_states_at_300_K_per_cm3": 8.9e+20, "valence_top_at": "zone-boundary point k = (0, 0.5, 0)", "distance_to_the_next_valence_band_eV": 0.01}, "structure": {"cell": {"a": 7.626, "b": 8.921, "c": 11.355, "alpha": 75.5, "beta": 79.59, "gamma": 90.02}, "sites": [["C", "2i", 0.0226, 0.3221, 0.145], ["C", "2i", 0.0487, 0.1672, 0.1468], ["C", "2i", 0.0973, 0.9393, 0.8021], ["C", "2i", 0.1469, 0.6371, 0.8115], ["C", "2i", 0.195, 0.6983, 0.3894], ["C", "2i", 0.2239, 0.1171, 0.0905], ["C", "2i", 0.2431, 0.5571, 0.4555], ["C", "2i", 0.2656, 0.8857, 0.7642], ["C", "2i", 0.2851, 0.6443, 0.2019], ["C", "2i", 0.3052, 0.6988, 0.0645], ["C", "2i", 0.3171, 0.4533, 0.3898], ["C", "2i", 0.3416, 0.4996, 0.2599], ["C", "2i", 0.3672, 0.2973, 0.4557], ["C", "2i", 0.4273, 0.9926, 0.7148], ["H", "2i", 0.0355, 0.8701, 0.2147], ["H", "2i", 0.1322, 0.4074, 0.1083], ["H", "2i", 0.1743, 0.7065, 0.0374], ["H", "2i", 0.2094, 0.0815, 0.0069], ["H", "2i", 0.2223, 0.5274, 0.5556], ["H", "2i", 0.2698, 0.0175, 0.1531], ["H", "2i", 0.3242, 0.2121, 0.0651], ["H", "2i", 0.3116, 0.2067, 0.4217], ["H", "2i", 0.3167, 0.2753, 0.5549], ["H", "2i", 0.3691, 0.8152, 0.032], ["H", "2i", 0.3844, 0.6213, 0.0185], ["H", "2i", 0.4405, 0.0394, 0.6148], ["H", "2i", 0.4206, 0.0909, 0.7562], ["H", "2i", 0.4533, 0.0701, 0.269], ["H", "2i", 0.5121, 0.2875, 0.4404], ["H", "2i", 0.5132, 0.3463, 0.2211], ["O", "2i", 0.0856, 0.0927, 0.7932], ["O", "2i", 0.4123, 0.406, 0.1889], ["N", "2i", 0.2102, 0.7412, 0.2684], ["N", "2i", 0.2872, 0.7347, 0.7706], ["Br", "2i", 0.1055, 0.846, 0.479], ["Br", "2i", 0.1861, 0.4254, 0.8114]], "relaxed_in": "r²SCAN+rVV10", "starting_structure": "a measured one from the Crystallography Open Database"}, "ground_state": {"method": "r²SCAN+rVV10", "program": "dft", "energy_above_hull_meV_per_atom": 240, "magnetic_order": "none"}, "notes_on_the_results": {"notes": ["Holes, whose edge lies at the zone-boundary point k = (0, 0.5, 0): 8.26 mₑ at 10° from b, 54 at 8° from [101] and 67 at 26° from [11−1], with a harmonic mean of 19.4. Their density-of-states mass, with all bands and valleys, is 10.8 mₑ. At the edge's own wavevector, the next band lies 0.08 eV lower. Among the states within 0.1 eV of the edge, that vertical distance falls to about 0.01 eV.", "The remaining notes are on the crystal's structure and ground state.", "Its volume ends 6% smaller than in the measured structure from which it began. The calculation leaves out thermal and zero-point expansion."], "on_the_method": {"known_error": "We have no test on crystals of molecules or on bands as narrow as its electrons' and holes', whose masses depend strongly on the functional, and whose real carriers often hop as small polarons."}}, "run_times": {"this_property": ["r²SCAN+rVV10 single point with band energies, 5 runs (72 atoms, 18 k-points): from 17 s (bands at 7 k-points) to 2.3 min (bands at 320 k-points) on 16 vCPUs (Intel Xeon), summing to 6.5 min.", "BoltzTraP2, band interpolation and Boltzmann transport (72 atoms, 8 bands, 303 irreducible k-points): 5 s on 4 vCPUs (AMD EPYC).", "Together these used 1.7 vCPU-hours."]}}